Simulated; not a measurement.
{"formula": "LaAlGe2O7", "space_group": "P2_1/c", "property": "band gap", "method": {"name": "HSE06, without phonons or spin–orbit coupling, but for the values that name the coupling", "program": "dft", "known_error": "In our tests on crystals other than halides to which it gave 4 to 6 eV, HSE06 missed 14 measured band gaps by 0.4 eV on average, nearly always too narrow, and 28 edges of absorption by as much, either way."}, "notes": ["Coordinates of k are in the reciprocal axes of the conventional cell."], "values": {"band_gap_eV": 5.34, "gap_type": "indirect", "valence_top_at": "zone-boundary point k = (0.5, 0, 0)", "conduction_bottom_at": "Γ", "least_direct_gap_eV": 5.65, "least_direct_gap_at": "Γ", "band_gap_with_spin_orbit_eV": 5.34}, "structure": {"cell": {"a": 7.322, "b": 6.57, "c": 12.871, "beta": 117.5}, "sites": [["La", "4e", 0.2381, 0.146, 0.4749], ["Al", "4e", 0.2153, 0.1056, 0.7308], ["Ge", "4e", 0.2062, 0.6557, 0.4482], ["Ge", "4e", 0.3019, 0.5927, 0.7174], ["O", "4e", 0.0029, 0.6661, 0.9112], ["O", "4e", 0.1647, 0.6784, 0.1874], ["O", "4e", 0.1991, 0.0513, 0.8623], ["O", "4e", 0.2273, 0.1123, 0.2759], ["O", "4e", 0.2442, 0.5069, 0.5717], ["O", "4e", 0.4053, 0.6812, 0.9749], ["O", "4e", 0.4312, 0.1239, 0.7019]], "relaxed_in": "r²SCAN", "starting_structure": "a calculated one from the Materials Project"}, "ground_state": {"method": "r²SCAN", "program": "dft", "energy_above_hull_meV_per_atom": 2, "band_gap_eV": 4.17, "magnetic_order": "none"}, "notes_on_the_results": {"notes": ["Spin–orbit coupling doesn't change the gap in r²SCAN on this structure, and so is taken not to change HSE06's."]}, "run_times": {"this_property": ["HSE06 single point with band energies (44 atoms, 12 k-points, bands at 6 k-points): 48 s on 16 vCPUs (AMD EPYC).", "r²SCAN+SOC single point with band energies (44 atoms, 18 k-points, with a search for the band edges over many further k-points): 42 s on 16 vCPUs (AMD EPYC).", "Together these used 24 vCPU-minutes.", "Of these, the runs added for a study of the band edges with spin–orbit coupling (methods run: r²SCAN+SOC) used 11 vCPU-minutes.", "A calculation may also rest on runs that weren't added for it."]}}